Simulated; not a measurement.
{"formula": "Mg2Pd3Au3", "space_group": "Pmmm", "property": "Bader charges", "method": {"name": "r²SCAN, with Bader's analysis of the density", "program": "our DFT code", "known_error": "In our tests on over 100 crystals, our DFT code's and VASP's mean charges of an element differed by 0.01 e in the median, and by about 0.3 e at most, in perchlorates, where our DFT code's match a calculation with all the electrons."}, "notes": ["Sites are numbered by element in the order of the structure's list, and are given only where an element's atoms differ by 0.05 e or more.", "A Bader charge is not an oxidation state: in a salt it's usually smaller, and in an alloy it also counts how the atoms share the space.", "Our own script averages the atoms' charges, and gives any maximum of the density on a bond between two like atoms of a non-metal or metalloid to those atoms.", "Electrons between the atoms, as in an electride, count as an atom's unless the density has a maximum there.", "The values leave out spin–orbit coupling."], "values": {"mean_charges_e": {"Mg": 1.63, "Pd": -0.47, "Au": -0.62}, "charges_of_unlike_sites_e": {"Pd1": -0.53, "Pd2": -0.38, "Pd3": -0.5}, "mean_basin_volumes_Å3": {"Mg": 5.5, "Pd": 18.4, "Au": 20.8}}, "structure": {"cell": {"a": 4.018, "b": 4.077, "c": 7.845}, "sites": [["Mg", "2q", 0, 0, 0.2413], ["Pd", "1b", 0.5, 0, 0], ["Pd", "1d", 0.5, 0, 0.5], ["Pd", "1e", 0, 0.5, 0], ["Au", "1g", 0, 0.5, 0.5], ["Au", "2t", 0.5, 0.5, 0.2455]], "relaxed_in": "r²SCAN", "starting_structure": "a calculated one from the Alexandria database"}, "ground_state": {"method": "r²SCAN", "program": "our DFT code", "energy_above_hull_meV_per_atom": 0, "magnetic_order": "none"}, "run_times": {"this_property": ["Our DFT code, r²SCAN single point with Bader charges (8 atoms, 700 k-points): 40 s on 4 vCPUs (AMD EPYC)."]}}